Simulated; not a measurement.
{"step": "Si3H8* + Cl* → SiH3SiH2SiH2* + HCl*", "covered_by": "Cl*, 10 in the cell, or 8.7 a nm²", "face": "NiSi₂(111)", "about": "Part of a network of reactions for the thermal atomic layer deposition of NiSi2 on itself. The slab was cut from the crystal at rev-vdW-DF2's lattice (a = 5.437 Å), and is 10.9 Å thick, with its lowest 50% of atoms held and Si outermost. In rev-vdW-DF2 it had the lowest surface energy of 18 endings of 9 low-index faces that aren't polar, each in its smallest cell, at chemical potentials midway between those of the film's equilibria with its two neighbouring solids. In rev-vdW-DF2's tests of this slab with Cl, CO and an adatom, a finer k-mesh than the energies' moved an energy of adsorption by up to 0.02 eV (2.5%), a wider cell (where the site was the same) by 0.009 eV (1.1%), and more held layers by 0.01 eV (1.2%), where the percentages are of those energies' mean size.", "method": "Plane-wave PAW DFT in our DFT code. rev-vdW-DF2 made the structures and vibrations, from starts that learned potentials proposed, and r²SCAN+rVV10, optB88-vdW and RPBE are single points on those structures. optB88-vdW is close kin to rev-vdW-DF2, so their agreement shows little. RPBE has no dispersion, so it binds large fragments too weakly, to the slab and to each other. A star marks what is adsorbed. Energies are electronic, with no zero-point energy unless they say so. PET-MAD ran with D3 dispersion. The slab is Ni36Si72, with its lowest 54 atoms held, in a cell of 1.15 nm² by 32.5 Å, with a dipole correction. Its k-mesh is 2×2 shifted for structures and 3×3 shifted for energies, which are extrapolated from a Gaussian smearing of 0.2 eV. Each energy had a search for lower electronic states. rev-vdW-DF2's also tested for a magnet, and the other methods have spin only where it found one. In a bond or a structure the slab's atoms are marked (s) and the layer's (l), and z is from the slab's highest atom under the layer alone. Atoms count as bonded within 1.22 times the sum of their covalent radii plus 0.1 Å, and hollows of different stacking aren't told apart. Wavenumbers are with the slab held still, so by the reduced mass the stretch of a bond to one of its atoms is too low, by up to about half where that atom is much the lighter. The layer is held still too, so the stretch of a heavy atom's bond to one of its light atoms can be several times too low. The layer's copies are spectators, and whatever the equation names is added to them. Every structure has that same count, which stay whole on the slab but are arranged anew, and its energy is taken against the layer alone, as its own search arranged it, which needn't be the lowest way. What is added can squeeze the spectators into the rest of a small cell, which can cost more than on a wide face at this coverage. Only a metal atom that is added, bare or in a complex, may bond to spectators, and not if one of its ligands is their like. Any other bond to one counts as another species, and so as another step. Whether such a layer would form, or last at a process's temperature, isn't tested here. Each reactant and product is at its lowest found, in a cell of its own with the whole layer. But Si3H8* was sought by landing the free molecule, so a lower form may lie behind a barrier. A path may pass through such a form, and the values still count from the given one.", "the_layer_alone_in_rev-vdW-DF2": {"copies_by_their_bonds": {"Cl to 1 Si": 9, "Cl to 1 Ni and 1 Si": 1}, "it_rebuilds_the_face": "It moves atoms of the slab by up to about 1.0 Å."}, "search": "The learned potential PET-MAD began 36 scans and 80 guesses with the bonds half made, tried tops in 80 further arrangements of the spectators, and refined the lowest. DFT tried 1 of its lowest paths, and a lower one may exist. Moves between sites, of the spectators too, are taken to be faster than the step.", "known_errors": ["Against 15 barriers of small molecules on Ru, Rh, Ir and NiAl, derived from measurements (three are those of functionals that match molecular beams, one of them RPBE), the mean absolute error was 0.41 eV (46% of the mean size) in rev-vdW-DF2, 0.50 (55%) in r²SCAN+rVV10, 0.35 (39%) in optB88-vdW and 0.16 (18%) in RPBE. On average rev-vdW-DF2 put the 7 from the gas 0.56 eV (77%) too low, the 5 splittings on the surface 0.29 eV (31%) too low and the 3 recombinations 0.28 eV (22%) too high. In rev-vdW-DF2, 29 differences between them of over 0.2 eV (0.87 on average) were 58% off, and 86% had the right sign. So rev-vdW-DF2 missed our pass mark (0.2 eV and 25%, with differences under 50% off and 85% right in sign). RPBE met it. Trends between faces are barely tested. No measured case had a halogen, a precursor or a large ligand, or was on Mo or a silicide.", "That check is of clean faces. Among spectators only two values were checked, water's binding among O on Ru and CO's barrier to burning among O on Rh (with 0.44 of a layer, against the measured 0.5), and the mean absolute error was 0.18 eV (20% of the mean size) in rev-vdW-DF2, 0.33 (37%) in r²SCAN+rVV10, 0.18 (21%) in optB88-vdW and 0.27 (30%) in RPBE. These are too few for a pass.", "A lower arrangement may exist. A fragment that is no step's reactant has seldom had such a start.", "Of 161 random states and tops on covered faces, a search twice as long from another seed found one lower by over 0.1 eV for 29 (18%), by 1.12 eV at most, and only a higher one for 25. It found one for 1 of the 2 that had none.", "In 14 random cases with no spin in the narrower cells, VASP's r²SCAN+rVV10 gave the saddles' heights over their two ends within 0.008 eV of this program's on average (1.0% of their mean size), and 0.04 eV at worst."], "outcome": "On the lowest proposed path DFT couldn't converge this step's saddle, so the barrier is only an estimate, which may be too high or too low. The top is no stationary point: DFT relaxed it with its reacting coordinates held where PET-MAD's path was highest, and with springs on any other bond within the adsorbate that was about to part. ", "top_above_the_reactants_eV": {"clean": {"rev-vdW-DF2": 1.45, "r²SCAN+rVV10": 1.55, "optB88-vdW": 1.56, "RPBE": 1.59}}, "top_above_the_products_eV": {"clean": {"rev-vdW-DF2": 0.78, "r²SCAN+rVV10": 0.87, "optB88-vdW": 0.82, "RPBE": 1.0}}, "reaction_energy_eV": {"covered": {"rev-vdW-DF2": 0.65, "r²SCAN+rVV10": 0.64, "optB88-vdW": 0.73, "RPBE": 0.89, "range": "0.25 eV, 34% of their mean size (0.09 eV without RPBE)", "signs": "agree"}, "clean": {"rev-vdW-DF2": 0.67, "r²SCAN+rVV10": 0.68, "optB88-vdW": 0.74, "RPBE": 0.59}}, "in_rev-vdW-DF2": {"apart": {"Si3H8*": "it lies clear of the slab", "Cl*": "Cl to 1 Si", "HCl*": "it lies clear of the slab", "SiH3SiH2SiH2*": "Si to 1 Si"}, "at_the_top": {"bonds_to_the_slab_Å": {"Si1–Si(s)": [2.65], "Cl12–Si(s)": [2.31]}, "own_bonds_Å": {"Si1–H2": 1.49, "Si1–H3": 1.89, "Si1–H4": 1.47, "Si1–Si5": 2.36, "Si5–H6": 1.5, "Si5–H7": 1.49, "Si5–Si8": 2.35, "Si8–H9": 1.49, "Si8–H10": 1.49, "Si8–H11": 1.49, "H3–Cl12": 1.5}, "bader_charge_e": -0.14, "bader_charges_e": {"Si1": 1.31, "Si5": 1.31, "Si8": 1.97, "Cl12": -0.46}, "work_function_eV": {"the_layer_alone": 5.73, "with_it": 5.01}, "wavenumbers_cm-1": "396i 32 38 52 83 103 104 124 145 177 246 293 327 380 418 434 470 529 547 624 666 684 699 831 843 871 890 914 918 2137 2143 2153 2155 2156 2164 2295", "to_the_nearest_spectators_Å": ["H4–Cl(l) 2.32", "H2–Cl(l) 2.96", "Cl12–Cl(l) 2.98"], "structure_Å": "Si1 0.00 0.00 2.09; H2 -0.48 -1.37 2.46; H3 1.78 -0.31 1.55; H4 -1.11 0.89 1.73; Si5 0.81 1.08 4.03; H6 2.15 0.60 4.48; H7 0.88 2.56 3.78; Si8 -0.86 0.60 5.61; H9 -0.69 1.41 6.85; H10 -0.81 -0.85 5.96; H11 -2.19 0.90 5.01; Cl12 3.13 -0.82 1.95; Si(s) 0.46 -0.09 -0.52; Si(s) 3.87 -0.53 -0.22; Cl(l) -2.86 2.41 1.81; Cl(l) -1.83 -3.73 1.30; Cl(l) 5.51 0.52 0.75"}}, "doubts": ["Some of these results are doubtful; see the notes after them."], "notes_on_the_results": {"doubts": ["Si3H8*, with the layer, moves an atom of the slab by about 1.03 Å, so it doesn't simply lie on the face as that was cut.", "Cl*, with the layer, moves an atom of the slab by about 1.06 Å, so it doesn't simply lie on the face as that was cut.", "HCl*, with the layer, moves an atom of the slab by about 1.03 Å, so it doesn't simply lie on the face as that was cut.", "SiH3SiH2SiH2*, with the layer, moves an atom of the slab by about 1.09 Å, so it doesn't simply lie on the face as that was cut.", "In rev-vdW-DF2 1 of 6 starts of SiH3SiH2SiH2* on the clean face didn't stay as they were. The lowest of those became SiH2SiH2* + SiH3*, 0.05 eV above the given state, which may be short-lived.", "The top, with the layer, moves an atom of the slab by about 1.09 Å, so it doesn't simply lie on the face as that was cut."]}, "run_times": ["a search for a fragment's layers with the learned potential PET-MAD (126 atoms): 3,204 s on 16 vCPUs (AMD EPYC).", "anneals by molecular dynamics, and relaxations with a learned potential, and not DFT (118 atoms): 46 s on one shared H100.", "relaxations with a learned potential, and not DFT (118 atoms): 1 s on one shared H100.", "rev-vdW-DF2 relaxation of a slab in our DFT code, 3 runs (118 atoms): 81 to 451 s each on 16 vCPUs (AMD EPYC, Intel Xeon).", "rev-vdW-DF2 single point on a slab in our DFT code, with a search for lower electronic states, 4 runs (118 to 130 atoms): 31 to 1,205 s each on 16 vCPUs (AMD EPYC, Intel Xeon).", "a search for a fragment's poses with the learned potential PET-MAD (119 atoms): 942 s on 16 vCPUs (AMD EPYC).", "a search for a step's saddles with the learned potential PET-MAD, 2 runs (120 to 130 atoms): 4,184 to 7,629 s each on 16 vCPUs (AMD EPYC).", "a search for a fragment's poses among spectators with the learned potential PET-MAD (129 atoms): 931 s on 16 vCPUs (AMD EPYC).", "rev-vdW-DF2 search for a saddle and its ends in our DFT code, with the learned potential PET-MAD choosing the steps (130 atoms): 6,568 s on 16 vCPUs (Intel Xeon).", "r²SCAN+rVV10 single point on a slab in our DFT code, with a search for lower electronic states, 2 runs (118 to 130 atoms): 223 to 323 s each on 16 vCPUs (AMD EPYC, Intel Xeon).", "optB88-vdW single point on a slab in our DFT code, with a search for lower electronic states, 2 runs (118 to 130 atoms): 60 to 177 s each on 16 vCPUs (AMD EPYC, Intel Xeon).", "RPBE single point on a slab in our DFT code, with a search for lower electronic states, 2 runs (118 to 130 atoms): 127 to 158 s each on 16 vCPUs (Intel Xeon).", "rev-vdW-DF2 force constants of an adsorbate by finite differences in our DFT code, 2 runs (130 atoms): 574 to 1,741 s each on 16 vCPUs (AMD EPYC, Intel Xeon)."]}